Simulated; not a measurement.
{"formula": "CsNaOsO4", "space_group": "I-4", "property": "orbital make-up of the electronic states", "method": {"name": "r²SCAN, with Löwdin's projections of the states", "program": "our DFT code", "known_error": "In our tests on 61 crystals, our DFT code and VASP agreed within 0.05 eV on a centre and 1 point on a share nine times in ten, but another choice of orbitals often changes a share by 10 to 60% of itself, and typically moves a centre by 0.1 eV, or by 0.3 for an early metal's d and 0.7 for a metal's p."}, "notes": ["Our DFT code projects the states on free atoms' orbitals, made orthogonal by Löwdin's method, and our own script averages over energy, so counts and shares are approximate.", "A shell's centre is the mean energy of the middle 80% of its filled states, over all its element's atoms, and its marks are the means around their 10% and 90% points. Its count includes its share of the bonds, so a formally empty shell has one too.", "What a shell has below the lowest energy that is counted, as in the 2s bands of N, O and F, is left out, so its count can be short.", "Energies are from the valence-band top, and states are counted down to −12 eV, or −17 for Cs 5p. A shell may have gaps between its marks, so its centre is a mean and needn't be a level. Weight in a distant band can pull a mark far out, and the centre too.", "The shares of the highest filled and the lowest empty state are means over any states that are degenerate with them. Those within 0.3 eV can differ, since a flatter band nearby can outweigh that state.", "The rest of the states lies in shells that aren't named, such as most elements' outer s, or in no orbital, as between the atoms. Most metals' empty p shells aren't projected on, so their neighbours' counts and shares take in part of that weight.", "The empty d shell of Cs isn't projected on, so the other atoms' shares take in part of that weight.", "These states are calculated without spin–orbit coupling, which would split Cs 5p and Os 5d.", "The remaining notes are on the crystal's structure and ground state.", "The gap in r²SCAN is typically 20 to 30% too narrow, by our tests."], "values": {"filled_shells": {"Cs 5p": {"electrons_per_atom": 6.0, "centre_eV": -8.0, "lower_mark_eV": -8.2, "upper_mark_eV": -6.9}, "Os 5d": {"electrons_per_atom": 5.1, "centre_eV": -5.47, "lower_mark_eV": -7.1, "upper_mark_eV": -0.5}, "O 2p": {"electrons_per_atom": 4.8, "centre_eV": -3.86, "lower_mark_eV": -6.5, "upper_mark_eV": -2.0}}, "shares_within_0.3_eV_of_the_valence_band_top_percent": {"O 2p": 44, "Os 5d": 40, "the rest": 16}, "shares_within_0.3_eV_of_the_conduction_band_bottom_percent": {"O 2p": 47, "Os 5d": 46, "the rest": 7}, "shares_of_the_highest_filled_state_percent": {"O 2p": 44, "Os 5d": 41, "the rest": 15}, "shares_of_the_lowest_empty_state_percent": {"Os 5d": 47, "O 2p": 44, "the rest": 10}}, "structure": {"cell": {"a": 6.374, "c": 8.041}, "sites": [["Cs", "2a", 0, 0, 0], ["Na", "2b", 0, 0, 0.5], ["Os", "2c", 0, 0.5, 0.25], ["O", "8g", 0.1153, 0.264, 0.3232]], "relaxed_in": "r²SCAN", "starting_structure": "a calculated one from the Alexandria database"}, "ground_state": {"method": "r²SCAN", "program": "our DFT code", "energy_above_hull_meV_per_atom": 87, "magnetic_order": "none"}, "notes_on_the_results": {"notes": ["The highest energy at which Cs 5p holds most of the states is −7.81 eV, and the next band begins 0.65 eV above that."]}, "run_times": {"this_property": ["Our DFT code, r²SCAN single point with density of states (7 atoms, 6×6×6 k-mesh, 12×12×12 k-mesh for the density of states): 14 s on 16 vCPUs (Intel Xeon)."]}}